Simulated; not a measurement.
{"formula": "In2O3", "space_group": "Pbcn", "property": "vacancy", "of": {"defect": "O vacancy", "site": ["O", "4c", 0, 0.9573, 0.25], "charge": 0}, "method": {"name": "r²SCAN supercell, relaxed in a fixed cell", "program": "dft", "known_error": "In 25 pure metals the vacancy's energy was 0.3 eV from the measured one on average and up to 1.1 eV off, and O's in twelve oxides 0.8 eV and up to 1.9; no alloy or metallic compound was checked, and of magnetic compounds only two oxides, whose O vacancies were 0.3 and 0.9 eV too high."}, "notes": ["It is in a supercell of 80 atoms that repeats every 11.0 Å.", "In the compound the chemical potential of O is at most its element's, and wherever it is lower, the vacancy costs less by as much.", "This functional tends to spread electrons that may really be localised, with a distortion and a deep level, and no starting structure was made to localise a single one.", "Only the neutral defect was calculated, though in a crystal with a gap a charged one may cost less.", "An element's sites are numbered in the order in which the structure lists them.", "The remaining notes are on the crystal's structure and ground state.", "The gap of an oxide of Zn, Cd, In or tetravalent Sn in r²SCAN is often half the real one."], "caution": "Some of these results are doubtful; see the notes after them.", "structure": {"cell": {"a": 7.974, "b": 5.516, "c": 5.611}, "sites": [["In", "8d", 0.1146, 0.2475, 0.0288], ["O", "4c", 0, 0.9573, 0.25], ["O", "8d", 0.1508, 0.3903, 0.3955]], "relaxed_in": "r²SCAN", "starting_structure": "a calculated one from the Materials Project"}, "values": {"formation_energy_with_its_atom_put_in_its_element_eV": 3.69, "the_same_with_no_atom_moved_eV": 3.79, "element_as": "O₂ molecules", "change_of_net_moment_muB": 0.0}, "ground_state": {"method": "r²SCAN", "program": "dft", "energy_above_hull_meV_per_atom": 39, "magnetic_order": "none"}, "notes_on_the_results": {"notes": ["Of the sites that DFT relaxed, the cheapest is O1. The energy with no atom moved is rough, since it adds the gain by relaxing as found on the relaxation's coarser k-points.", "Relaxing moves the nearest atoms: 4 In by between 0.12 Å inwards and 0.07 Å outwards.", "The crystal's gap in r²SCAN is 1.58 eV, and the vacancy leaves 2.0 electrons in the conduction band or near it. Electrons or holes crowd the band of so small a cell, and an estimate of that, 0.46 eV, has been taken off the energy. Even so, the vacancy's energy can lie 0.5 eV from a lone one's.", "The final run's finer k-points raised the vacancy's energy by 0.09 eV, which is included. A learned potential (PET-OMat) gave DFT its first guesses, and found no other low minimum by pushing the atoms around this vacancy. Also relaxed: O2, 0.47 eV higher (its largest move is In's 0.15 Å and its highest filled level lies about 1.6 eV above the valence band).", "The remaining notes are on the crystal's structure and ground state.", "The crystal lies 39 meV per atom above another structure of this formula, a measured one (COD 2310009) in space group Ia-3."]}, "run_times": {"this_property": ["The learned potential PET-OMat, relaxations of a supercell with a vacancy (79 atoms, 2 defect positions): 69 s on 16 vCPUs (AMD EPYC).", "r²SCAN relaxation in a fixed cell, 3 runs (8 k-points): from 24 s (80 atoms, 4 steps) to 38 s (79 atoms, 5 steps) on 16 vCPUs (AMD EPYC), summing to 95 s.", "r²SCAN single point, 8 runs (79 atoms): from 17 s (8 k-points) to 47 s (8 k-points, spin-polarised) on 16 vCPUs (AMD EPYC), summing to 4.3 min.", "r²SCAN single point, 2 runs (20 atoms): 14 s (32 k-points) and 17 s (64 k-points) on 4 vCPUs (AMD EPYC).", "Together these used 1.9 vCPU-hours.", "Its runs, timed or not, include those on the perfect crystal, but not any shared ones behind its element's energy."]}}